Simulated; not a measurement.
{"formula": "C14H12N4O4", "space_group": "Pc", "property": "relaxed structure and formation energy", "method": {"name": "r²SCAN+rVV10", "program": "dft", "known_error": "On molecular and organic crystals with hydrogen in our tests, none with a Hubbard U, it put 14 formation energies 0.1 eV per atom below their measured enthalpies, and made volumes 5% too small, on average. Its competing phases and elements may have used any of our builds. Put on one zero, their energies agreed within 0.13 meV per atom in nine of ten, but about one magnetic run in fifty ended in another state."}, "notes": ["The hull is built from a list of measured and predicted phases of these elements, in the same method. Most of those were relaxed by a learned potential and then loosely by DFT, which in a few left the potential's cell as it was.", "The formation energy leaves out zero-point energy, which matters with so much hydrogen, and in our tests those of compounds rich in N–H bonds lay 0.06 to 0.19 eV per atom below their measured enthalpies.", "The cohesive energy is relative to free atoms, and not to free molecules.", "An organic compound can lie far above the hull and still keep, since its bonds change only over high barriers.", "The groups are judged by their atoms' distances, and leave out bonds to metals.", "A label such as C1 counts that element's sites, in the structure's order.", "The formation energy is relative to graphite, H₂ molecules, O₂ molecules and N₂ molecules.", "Our list of phases has no other structure of this formula, so none was compared.", "In a crystal of molecules, the gap in r²SCAN+rVV10 was typically 35 to 45% narrower than by G₀W₀ in our tests."], "caution": "Some of these results are doubtful; see the notes after them.", "structure": {"cell": {"a": 4.629, "b": 14.818, "c": 9.883, "beta": 98.23}, "sites": [["C", "2a", 0, 0.0052, 0], ["C", "2a", 0.0648, 0.316, 0.1588], ["C", "2a", 0.1074, 0.4881, 0.6078], ["C", "2a", 0.1879, 0.18, 0.9613], ["C", "2a", 0.1906, 0.0208, 0.9079], ["C", "2a", 0.2882, 0.341, 0.5354], ["C", "2a", 0.2932, 0.4068, 0.6369], ["C", "2a", 0.2811, 0.1092, 0.8881], ["C", "2a", 0.4695, 0.2662, 0.556], ["C", "2a", 0.4825, 0.3972, 0.7594], ["C", "2a", 0.6604, 0.2573, 0.6778], ["C", "2a", 0.6662, 0.3229, 0.7789], ["C", "2a", 0.9025, 0.0767, 0.0742], ["C", "2a", 0.9975, 0.1662, 0.0577], ["H", "2a", 0.0736, 0.4917, 0.3171], ["H", "2a", 0.1385, 0.3489, 0.4413], ["H", "2a", 0.2612, 0.2477, 0.9439], ["H", "2a", 0.2701, 0.034, 0.3509], ["H", "2a", 0.4253, 0.1224, 0.8136], ["H", "2a", 0.4643, 0.2152, 0.477], ["H", "2a", 0.4965, 0.4484, 0.8385], ["H", "2a", 0.682, 0.3824, 0.1824], ["H", "2a", 0.7086, 0.2327, 0.1628], ["H", "2a", 0.8056, 0.1996, 0.6936], ["H", "2a", 0.8176, 0.3178, 0.8728], ["H", "2a", 0.9203, 0.0618, 0.517], ["O", "2a", 0.0266, 0.4838, 0.9909], ["O", "2a", 0.3274, 0.3216, 0.1532], ["O", "2a", 0.603, 0.1146, 0.2339], ["O", "2a", 0.6463, 0.0261, 0.6833], ["N", "2a", 0.0371, 0.4678, 0.2189], ["N", "2a", 0.7053, 0.0537, 0.169], ["N", "2a", 0.9036, 0.2387, 0.1278], ["N", "2a", 0.9046, 0.3848, 0.2025]], "relaxed_in": "r²SCAN+rVV10", "before_relaxation": {"source": "a measured one from the Crystallography Open Database", "space_group": "Pc", "cell": {"a": 4.655, "b": 15.02, "c": 10.005, "beta": 97.95}, "sites": [["C", "2a", 0, 0.0077, 0], ["C", "2a", 0.0276, 0.3195, 0.1238], ["C", "2a", 0.0742, 0.4862, 0.5689], ["C", "2a", 0.155, 0.1789, 0.937], ["C", "2a", 0.1855, 0.0202, 0.9061], ["C", "2a", 0.2568, 0.3411, 0.4969], ["C", "2a", 0.2565, 0.4043, 0.598], ["C", "2a", 0.2589, 0.1067, 0.8737], ["C", "2a", 0.4305, 0.266, 0.5178], ["C", "2a", 0.434, 0.3922, 0.7203], ["C", "2a", 0.6084, 0.2546, 0.6398], ["C", "2a", 0.6096, 0.3171, 0.7399], ["C", "2a", 0.8925, 0.0806, 0.064], ["C", "2a", 0.9704, 0.1683, 0.0358], ["H", "2a", 0.0247, 0.4899, 0.2635], ["H", "2a", 0.1373, 0.3493, 0.4129], ["H", "2a", 0.2094, 0.2372, 0.9134], ["H", "2a", 0.2624, 0.0293, 0.3639], ["H", "2a", 0.3825, 0.116, 0.807], ["H", "2a", 0.4277, 0.2224, 0.4488], ["H", "2a", 0.4355, 0.4352, 0.7901], ["H", "2a", 0.6947, 0.387, 0.1485], ["H", "2a", 0.7107, 0.241, 0.1265], ["H", "2a", 0.7293, 0.2036, 0.6541], ["H", "2a", 0.7315, 0.309, 0.8233], ["H", "2a", 0.9447, 0.0509, 0.5215], ["O", "2a", 0.0003, 0.4859, 0.9537], ["O", "2a", 0.2895, 0.3239, 0.12], ["O", "2a", 0.5902, 0.1219, 0.2197], ["O", "2a", 0.6477, 0.018, 0.6835], ["N", "2a", 0.0027, 0.471, 0.178], ["N", "2a", 0.6976, 0.0604, 0.1618], ["N", "2a", 0.8668, 0.2435, 0.0957], ["N", "2a", 0.8693, 0.3886, 0.1623]]}}, "values": {"formation_energy_eV_per_atom": -0.154, "energy_above_hull_meV_per_atom": 318, "cohesive_energy_eV_per_atom": 5.05, "band_gap_eV": 2.19, "gap_is_direct": true, "least_direct_gap_eV": 2.19, "density_g_per_cm3": 1.49, "volume_Å3_per_atom": 9.87, "magnetic_order": "none", "covalent_groups_of_non_metals_per_formula_unit": {"C14H12N4O4": 1}, "dimensions_of_bonding": 0, "is_polar": true, "nearest_neighbours_Å": {"H–N": 1.02, "C–H": 1.08, "C–O": 1.23, "O–N": 1.23, "C–N": 1.36, "C–C": 1.37}, "neighbours": {"C1, C4, C5, C6, C8, C9, C10, C11 and C12": "1 H at 1.08 to 1.09 Å and 2 C at 1.37 to 1.40 Å (C–C–C 119 to 121°)", "C2": "1 O at 1.23 Å and 2 N at 1.37 and 1.38 Å", "C3": "1 O at 1.23 Å, 1 N at 1.36 Å and 1 C at 1.48 Å", "C7": "3 C (2 at 1.40 and 1 at 1.48 Å)", "C13 and C14": "2 C at 1.40 to 1.41 Å and 1 N at 1.38 to 1.44 Å", "H1, H8 and H9": "1 N at 1.02 Å, facing 1 O at 1.80 to 1.97 Å (N–H···O 118 to 162°)", "H2, H3, H4, H5, H6, H7, H10, H11 and H12": "1 C at 1.08 to 1.09 Å", "O1 and O2": "1 C at 1.23 Å", "O3 and O4": "1 N at 1.23 to 1.24 Å", "N1 and N4": "1 H at 1.02 Å, 1 C at 1.36 to 1.37 Å and 1 N at 1.37 Å (C–N–N 117 to 119°)", "N2": "2 O at 1.23 and 1.24 Å (122° apart) and 1 C at 1.44 Å", "N3": "1 H at 1.02 Å and 2 C at 1.38 Å (C–N–C 124°)"}, "lowest_mixture_of_other_formulas": [{"formula": "NH4CH2O2N", "space_group": "Ibam", "share_of_atoms": 0.647, "formation_energy_eV_per_atom": -0.731, "structure_is_from": "the Materials Project"}, {"formula": "C", "share_of_atoms": 0.353}], "energy_above_that_mixture_meV_per_atom": 318}, "measured": ["The calculation began from the structure of COD 2225783 (Sun et al., Acta Crystallographica E, 2010, doi:10.1107/S1600536810013048)."], "notes_on_the_results": {"notes": ["DFT reaches this structure both by itself and after a learned potential has taken the relaxation's first steps. No distortion of lower symmetry was looked for, except any that an order of spins or orbitals brings, so the crystal may be unstable against one.", "The crystal's relaxation moved far from the starting structure.", "The strongest bonds, judged by their lengths, form separate C₁₄H₁₂O₄N₄ groups, and the shortest contact between those is H–O at 1.80 Å. Between atoms other than H it is O–N at 2.79 Å.", "No moments survive from a start with parallel spins.", "The band gap is direct, at the zone-boundary point k = (0.5, 0, 0). Here k is in the reciprocal axes of the conventional cell."]}, "run_times": {"relaxation_and_ground_state": ["The learned potential PET-MAD, first guess at the structure, which DFT may not use (68 atoms): 48 s on 4 vCPUs (AMD EPYC).", "r²SCAN+rVV10 single point, 2 runs (68 atoms, 20 k-points, spin-polarised): 12 to 13 s each on 16 vCPUs (AMD EPYC).", "r²SCAN+rVV10 relaxation, 3 runs (68 atoms): from 17 s (56 k-points, 2 steps) to 2.7 min (20 k-points, 13 steps) on 16 vCPUs, summing to 3.2 min.", "r²SCAN+rVV10 single point with band energies, 3 runs (68 atoms, 20 k-points): from 9 s (bands at 10 k-points) to 79 s (bands at 57 k-points) on 16 vCPUs, summing to 2.3 min.", "Together these used 98 vCPU-minutes."]}}